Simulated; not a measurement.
{"series": "Knocking Hf, kicked with all its shared ligands, off a rearranged form of amorphous HfO₂ with F, along the normal, after a modification (2 in the cell, or 1.7 per nm²)", "what_changes": "the modifier, and with it the site", "about": "These values are gathered from the members' own records, and the series may have further members that aren't given here. A pair of members is compared in the methods that have both. The methods disagree on it if two put it in opposite orders, each by more than any stated margin, and it's otherwise too close to tell if one is within that margin. Signs are counted likewise. A percentage is null where the mean size is within the margin. Agreement between methods doesn't show that they're right.", "quantities": [{"quantity": "the least kick that takes it off, in eV", "methods_and_checks": ["Molecular dynamics in r²SCAN in VASP, on few k-points, with each threshold found to within 3%. Where surfaces are compared, each has one site, chosen for its few bonds to the host, and beside a foreign atom if any is. It needn't be the easiest site. A group's atoms all get the same velocity, and the threshold for a recoil of just one of them could be quite different. A sample was searched again in other functionals. Three thresholds in r²SCAN were checked against electron-beam damage. A threshold's largest part is the energy to free an atom, which was checked by 24 elements' cohesive energies, without zero-point or spin–orbit terms. In r²SCAN those are a mean of 0.36 eV (6%) off, and the differences between elements 0.51 eV (25%), of which 94% have the right sign. The three thresholds meet the marks that were set beforehand, and those differences miss theirs, of 20%. Neither check has a surface of this sort, so it's unchecked."], "members": [{"member": "O replaced by 2 F: HfF₅ from atom 63, with 7 bonds to F, Hf and O", "note": "HfF₄ leaves. Its own record lists doubts.", "r²SCAN": 8.35}, {"member": "added HF: HfF₅ from atom 63, with 5 bonds to Hf and O", "note": "HfF₄ leaves. After a weaker kick it comes back while moving fast sideways, and might then bounce off. Its own record lists doubts.", "r²SCAN": 9.99}]}, {"quantity": "the frozen removal energy, in eV", "methods_and_checks": ["In VASP, on few k-points. The energy to take the kicked atoms far away with every atom frozen, theirs and the slab's, as single points on the r²SCAN structure. The slab and the free atoms are each neutral, and each the lowest that a few starting spins led to. The other methods start from r²SCAN's electronic states, and only rVV10 has long-range dispersion. Nothing relaxes, so it's more than a desorption energy. It can't be measured."], "members": [{"member": "O replaced by 2 F: HfF₅ from atom 63, with 7 bonds to F, Hf and O", "note": "Its own record lists doubts.", "r²SCAN": 14.33, "r²SCAN+rVV10": 14.82, "PBEsol": 13.49, "RPBE": 11.18, "HSE06": 14.19}, {"member": "added HF: HfF₅ from atom 63, with 5 bonds to Hf and O", "note": "Its own record lists doubts.", "r²SCAN": 14.17, "r²SCAN+rVV10": 14.66, "PBEsol": 13.46, "RPBE": 11.45, "HSE06": 14.1}], "agreement": {"margin": 0.1, "all methods": {"on_each_member's_sign": {"agree": 2, "disagree": 0}, "on_each_pair's_order": {"agree": 0, "disagree": 1}}, "r²SCAN+rVV10 against r²SCAN": {"on_each_member's_sign": {"agree": 2, "disagree": 0}, "on_each_pair's_order": {"agree": 1, "disagree": 0}, "mean_difference": 0.49, "mean_absolute_difference_as_percent_of_the_mean_size": 3.4, "mean_absolute_difference_in_changes_between_members_as_percent_of_their_mean_size": 0.0}, "PBEsol against r²SCAN": {"on_each_member's_sign": {"agree": 2, "disagree": 0}, "on_each_pair's_order": {"agree": 0, "disagree": 0, "too_close_to_tell": 1}, "mean_difference": -0.775, "mean_absolute_difference_as_percent_of_the_mean_size": 5.4, "mean_absolute_difference_in_changes_between_members_as_percent_of_their_mean_size": 81.3}, "RPBE against r²SCAN": {"on_each_member's_sign": {"agree": 2, "disagree": 0}, "on_each_pair's_order": {"agree": 0, "disagree": 1}, "mean_difference": -2.94, "mean_absolute_difference_as_percent_of_the_mean_size": 20.6, "mean_absolute_difference_in_changes_between_members_as_percent_of_their_mean_size": 268.7}, "HSE06 against r²SCAN": {"on_each_member's_sign": {"agree": 2, "disagree": 0}, "on_each_pair's_order": {"agree": 0, "disagree": 0, "too_close_to_tell": 1}, "mean_difference": -0.105, "mean_absolute_difference_as_percent_of_the_mean_size": 0.7, "mean_absolute_difference_in_changes_between_members_as_percent_of_their_mean_size": 43.8}}}]}